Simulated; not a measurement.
{"formula": "KAc(SO4)2", "space_group": "P-1", "property": "band gap", "method": {"name": "HSE06, without phonons or spin–orbit coupling, but for the values that name the coupling", "program": "dft"}, "notes": ["HSE06's band edges were sought on its k-mesh, at points where the ground state's bands lie at or near their edges, and where its own levels pointed to a narrower gap. So a place that symmetry doesn't fix is usually taken from those bands, and is only rough.", "The change that spin–orbit coupling makes to the gap is from HSE06 made self-consistent with it.", "Coordinates of k are in the reciprocal axes of the conventional cell."], "structure": {"cell": {"a": 5.453, "b": 7.109, "c": 8.637, "alpha": 87.51, "beta": 88.43, "gamma": 90.16}, "sites": [["K", "2i", 0.2516, 0.1556, 0.3183], ["Ac", "2i", 0.2022, 0.3266, 0.8037], ["S", "2i", 0.2622, 0.6804, 0.4322], ["S", "2i", 0.2654, 0.8098, 0.9486], ["O", "2i", 0.0428, 0.8039, 0.4236], ["O", "2i", 0.0779, 0.6635, 0.9142], ["O", "2i", 0.1864, 0.8888, 0.0967], ["O", "2i", 0.2479, 0.5493, 0.3029], ["O", "2i", 0.2636, 0.5802, 0.5846], ["O", "2i", 0.2814, 0.9548, 0.8223], ["O", "2i", 0.488, 0.7955, 0.4094], ["O", "2i", 0.4936, 0.285, 0.0373]], "relaxed_in": "r²SCAN", "starting_structure": "a guess, made by putting other elements into another crystal's structure, and relaxing or resizing it with learned potentials"}, "values": {"band_gap_eV": 7.88, "gap_type": "indirect, but nearly direct", "valence_top_at": "near k = (0.04, −0.23, 0.12)", "conduction_bottom_at": "Γ", "least_direct_gap_eV": 7.9, "least_direct_gap_at": "Γ", "band_gap_with_spin_orbit_eV": 7.88, "least_direct_gap_with_spin_orbit_eV": 7.9}, "ground_state": {"method": "r²SCAN", "program": "dft", "energy_above_hull_meV_per_atom": 0, "band_gap_eV": 6.77, "band_gap_with_spin_orbit_eV": 6.77, "magnetic_order": "none"}, "notes_on_the_results": {"notes": ["At their nearest, the two edges' k-points lie 0.23 Å⁻¹ apart."], "on_the_method": {"known_error": "In our tests on 19 crystals other than halides to which it gave over 6 eV, HSE06 missed the measured gap, mostly an edge of absorption, by 0.65 eV on average, and was usually too narrow."}}, "run_times": {"this_property": ["HSE06 single point with band energies (24 atoms, 18 k-points, bands at 7 k-points): 31 s on 32 vCPUs (Intel Xeon).", "HSE06 single point with band energies (24 atoms, 12 k-points, bands at 1 k-point): 19 s on 16 vCPUs (Intel Xeon).", "HSE06+SOC single point with band energies (24 atoms, 12 k-points, bands at 1 k-point): 9.2 min on 32 vCPUs (Intel Xeon).", "Together these used 5.3 vCPU-hours."]}}